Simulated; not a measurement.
{"formula": "Na4Au2AsP", "space_group": "Amm2", "property": "spin–orbit splittings at the band edges", "method": {"name": "r²SCAN with spin–orbit coupling", "program": "dft", "known_error": "In our tests on 11 semiconductors with no atom heavier than tellurium, r²SCAN's split-off energies were typically 5% under the measured ones (in Carrier and Wei, arXiv:cond-mat/0403409), while its gaps are usually too narrow, and its spin splittings have had only one test against measurement (Sakano et al., arXiv:1205.3005)."}, "notes": ["The bands, and so the gap, were made self-consistent with spin–orbit coupling, with no atom moved.", "Coordinates of k are in the reciprocal axes of the conventional cell.", "The remaining notes are on the crystal's structure and ground state.", "With spin–orbit coupling a gap in r²SCAN is usually too narrow, so it needn't be nearer the real one than the gap without."], "values": {"r²SCAN_gap_without_the_coupling_eV": 0.55, "r²SCAN_gap_with_the_coupling_eV": 0.43, "valence_top_at": "zone-boundary point k = (0, 1, 0)", "conduction_bottom_at": "Γ", "valence_spin_splitting_meV": 0, "valence_spin_splitting_coefficient_α_eV_Å": "under 0.05", "conduction_spin_splitting_meV": 0, "conduction_spin_splitting_coefficient_α_eV_Å": 0.32}, "structure": {"cell": {"a": 5.741, "b": 8.718, "c": 6.989}, "sites": [["Na", "4d", 0, 0.1789, 0], ["Na", "4e", 0.5, 0.1787, 0.3002], ["Au", "4c", 0.25, 0, 0.6603], ["As", "2a", 0, 0, 0.3642], ["P", "2b", 0.5, 0, 0.9346]], "relaxed_in": "r²SCAN", "starting_structure": "a calculated one from the Open Quantum Materials Database"}, "ground_state": {"method": "r²SCAN", "program": "dft", "energy_above_hull_meV_per_atom": 0, "magnetic_order": "none"}, "notes_on_the_results": {"notes": ["Without the coupling, neither edge is a threefold level that lies clear of the other bands, so no split-off energy is given.", "Spins at the valence edge: the band's two branches lie within 1 meV of each other. Near the zone-boundary point k = (0, 1, 0) they have no splitting that is linear in k, or one with a coefficient under 0.05 eV Å. The fit gives about 0.032, which is too small to be resolved here.", "Spins at the conduction edge: the band's two branches lie within 1 meV of each other. Near Γ they part by 2αk, with a linear coefficient α of 0.32 eV Å along [1 0 0], 0.15 along [0 1 0], and next to nothing at right angles to both. The spins circle round the point at right angles to k, in Rashba's pattern. Their component along any one axis makes up at most 79% of their squared length, with each direction of k weighted by its splitting squared. Rashba's pattern makes up 91% of the spins' squared length, with the same weights.", "The remaining notes are on the crystal's structure and ground state.", "At its size, the gap in r²SCAN is typically 20 to 40% too narrow, by our tests, and can be under half the real one."]}, "run_times": {"this_property": ["r²SCAN+SOC single point with band energies (8 atoms, 105 k-points, with a search for the band edges over many further k-points): 21 s on 16 vCPUs (AMD EPYC)."]}}